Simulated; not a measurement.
{"formula": "TlBa2Cu2CmO7", "space_group": "Pmm2", "property": "relaxed structure and formation energy", "method": {"name": "r²SCAN", "program": "dft", "known_error": "On compounds of Pa to Cm in our tests, with or without rVV10, it missed over 50 measured formation enthalpies by 0.07 to 0.08 eV per atom and 147 volumes by 2.2% on average."}, "notes": ["DFT took every step of the relaxation. No distortion of lower symmetry was looked for, except any that an order of spins or orbitals brings, so the crystal may be unstable against one.", "The values with spin–orbit coupling rest on a further run, with no atom moved and the spins started along c. All the others leave it out. With Pa to Cm we haven't tested the coupling's effect on the formation energy against measurement, and it can differ much between functionals and between programs.", "The hull is built from a list of measured and predicted phases of these elements, in the same method. Most of those were relaxed by a learned potential and then loosely by DFT, which in a few left the potential's cell as it was.", "In our tests the cohesive energies of 22 transition metals missed by 0.4 eV per atom on average, and a compound carries its elements' errors in proportion.", "In our tests the cohesive energies of Th to Cm missed by up to 1 eV per atom.", "Without spin–orbit coupling, which lowers free atoms of Tl, Pb, Bi and Po, the cohesive energy is too high.", "The density takes Cm's mass number as 247.", "A label such as O1 counts that element's sites, in the structure's order.", "Our list of phases has no other structure of this formula, so none was compared.", "Nearly all the compounds of Cm from which the hull is built are copies of like elements' compounds, so a missing competing phase is likelier than usual.", "r²SCAN binds monovalent Cu in oxides too weakly against divalent Cu and the metal, by about 0.1 eV for each Cu atom in our test against measurement. So it makes Cu₂O unstable against CuO and Cu, though the real one is stable.", "Curium has no stable isotope, so this crystal is radioactive.", "Its gap is called direct or indirect in the zone of the magnetic cell, which is twice as large as the crystal's primitive cell and folds its bands.", "With spin–orbit coupling a gap in r²SCAN is usually too narrow, so it needn't be nearer the real one than the gap without.", "r²SCAN can choose the wrong magnetic order, or give one to a crystal that really has none."], "caution": "Some of these results are doubtful; see the notes after them.", "values": {"formation_energy_eV_per_atom": -2.008, "energy_above_hull_meV_per_atom": 0, "cohesive_energy_eV_per_atom": 4.9, "band_gap_eV": 0.19, "gap_is_direct": false, "least_direct_gap_eV": 0.43, "density_g_per_cm3": 8.39, "volume_Å3_per_atom": 14.69, "magnetic_order": "antiferromagnetic", "kind_of_order_is_decided_in_this_method": true, "net_moment_μB_per_formula_unit": 0.0, "formation_energy_with_spin_orbit_eV_per_atom": -1.998, "band_gap_with_spin_orbit_eV": 0.0, "dimensions_of_bonding": 3, "is_polar": true, "nearest_neighbours_Å": {"Cu–O": 1.95, "Tl–O": 2.11, "Cm–O": 2.46, "Ba–O": 2.63}, "neighbours": {"Tl": "4 O (2 at 2.11 and 2 at 2.33 Å) [TlO₄, with angles of 94, 112 and 164°]", "Ba": "9 O at 2.63 to 2.96 Å", "Cu": "5 O (2 at 1.95, 2 at 1.96 and 1 at 2.55 Å)", "Cm": "8 O at 2.46 Å [CmO₈ cube]", "O1": "2 Tl at 2.33 Å (112° apart) and 2 Ba at 2.63 Å", "O2": "1 Tl at 2.11 Å, 1 Cu at 2.55 Å and 4 Ba (2 at 2.75 and 2 at 2.84 Å)", "O3 and O4": "2 Cu at 1.95 to 1.96 Å (170° apart), 2 Cm at 2.46 Å and 2 Ba at 2.94 to 2.96 Å"}, "shortest_distances_of_other_pairs_Å": {"Cu–Cm": 3.22, "Cu–Cu": 3.35, "Ba–Cu": 3.43, "Tl–Ba": 3.67, "Ba–Cm": 3.72, "Tl–Tl": 3.88, "Ba–Ba": 3.88, "Cm–Cm": 3.88}, "lowest_mixture_of_other_formulas": [{"formula": "Ba2Cu4CmO8", "space_group": "Cmmm", "share_of_atoms": 0.288, "formation_energy_eV_per_atom": -1.843, "structure_is_by_analogy": true}, {"formula": "BaCmO3", "space_group": "Pnma", "share_of_atoms": 0.288, "formation_energy_eV_per_atom": -3.057, "structure_is_by_analogy": true}, {"formula": "Ba2Cu3O6", "space_group": "P2/m", "share_of_atoms": 0.282, "formation_energy_eV_per_atom": -1.609, "structure_is_from": "Alexandria"}, {"formula": "Tl2O", "space_group": "R-3m", "share_of_atoms": 0.096, "formation_energy_eV_per_atom": -0.664, "structure_is_from": "the Materials Project"}, {"formula": "Tl2BaO4", "space_group": "Pnma", "share_of_atoms": 0.045, "formation_energy_eV_per_atom": -1.443, "structure_is_from": "the Materials Project"}], "energy_above_that_mixture_meV_per_atom": -12}, "structure": {"cell": {"a": 3.877, "b": 12.63, "c": 3.901}, "sites": [["Tl", "1a", 0, 0, 0], ["Ba", "2h", 0.5, 0.2055, 0.4411], ["Cu", "2g", 0, 0.3675, 0.941], ["Cm", "1d", 0.5, 0.5, 0.4415], ["O", "1c", 0.5, 0, 0.3335], ["O", "2g", 0, 0.1655, 0.9253], ["O", "2g", 0, 0.3805, 0.441], ["O", "2h", 0.5, 0.3811, 0.9423]], "relaxed_in": "r²SCAN", "before_relaxation": {"source": "a guess, made by putting other elements into another crystal's structure, with its cell estimated from like compounds, by learned potentials and a fit to DFT's volumes", "space_group": "Pmm2", "cell": {"a": 3.875, "b": 12.711, "c": 3.894}, "sites": [["Tl", "1a", 0, 0, 0], ["Ba", "2h", 0.5, 0.2051, 0.4355], ["Cu", "2g", 0, 0.3641, 0.9317], ["Cm", "1d", 0.5, 0.5, 0.4317], ["O", "1c", 0.5, 0, 0.32], ["O", "2g", 0, 0.1665, 0.9238], ["O", "2g", 0, 0.3802, 0.4316], ["O", "2h", 0.5, 0.3808, 0.933]]}}, "notes_on_the_results": {"notes": ["Through its 4 O, Tl shares edges with 4 Ba, and corners with 2 Tl (Tl–O–Tl 112°), 4 Ba and 2 Cu. Through its 9 O, Ba shares faces with 4 Ba, 4 Cu and 1 Cm, edges with 2 Tl, and corners with 2 Tl, 5 Ba and 4 Cm. Through its 5 O, Cu shares faces with 4 Ba, edges with 4 Cm, and corners with 1 Tl and 4 Cu (Cu–O–Cu 170°). Through its 8 O, Cm shares faces with 2 Ba, edges with 8 Cu and 4 Cm, and corners with 8 Ba.", "The formation energy is relative to hcp Tl, bcc Ba, fcc Cu, antiferromagnetic distorted double hcp Cm and O₂ molecules.", "The relaxed crystal is itself among the listed phases, one built by analogy with a form of TlBa₂NdCu₂O₇.", "With spin–orbit coupling it has no gap, as the valence and conduction bands touch.", "Without a U, the gap in r²SCAN of a compound with moments on an open d shell can be several times too narrow."]}, "run_times": {"relaxation_and_ground_state": ["r²SCAN single point, 3 runs (13 atoms, spin-polarised): from 95 s (50 k-points) to 2.4 min (144 k-points, light settings) on 4 vCPUs (Intel Xeon), summing to 5.8 min.", "r²SCAN single point, 17 runs (spin-polarised): from 18 s (26 atoms, 72 k-points, light settings) to 3.1 min (13 atoms, 480 k-points) on 16 vCPUs, summing to 16 min.", "r²SCAN relaxation (13 atoms, 196 k-points, spin-polarised, 11 steps): 4.8 min on 16 vCPUs (Intel Xeon).", "r²SCAN single point with band energies, 3 runs (26 atoms, spin-polarised): from 94 s (32 k-points, bands at 8 k-points) to 6.5 min (100 k-points, bands at 107 k-points) on 16 vCPUs (Intel Xeon), summing to 11 min.", "r²SCAN+SOC single point with band energies (26 atoms, 32 k-points, bands at 8 k-points): 6.3 min on 16 vCPUs (Intel Xeon).", "Together these used 10 vCPU-hours."]}}